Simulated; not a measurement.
{"material": "amorphous Al₀.₆Dy₀.₄O₁.₅ on 4H-SiC", "family": "amorphous insulators on GaN and silicon carbide", "design": {"channel": "4H-SiC", "host": "Al", "guest": "Dy", "share": 0.4, "nitrogen": 0}, "what": "one periodic stack of amorphous Al₀.₆Dy₀.₄O₁.₅ and 4H-SiC(0001), with two interfaces", "formula": "Al24Dy16C120H24O72Si120", "method": "Quenched from the melt with the learned potential PET-MAD, and partly relaxed in r²SCAN (our DFT code) with the channel's inner planes held. The barriers use this stack's line-up, HSE06 edges for the channel, and dielectric-dependent PBE0 edges for the vibrating glass. The channel is two mirrored halves, whose backs are capped with hydrogen and face each other across a gap.", "check_against_measurements": {"summary": "Barriers for holes were compared with 18 photoemission values from three groups, mostly of simple oxides on GaN. A change of insulator within one group's values was 0.63 eV off, against 1.03 eV for predicting no change, but among the metal oxides alone it was hardly better than predicting no change. Barriers for electrons failed the same check (1.6 eV off, no better than no change), and oxynitrides, the interface's own dipole and the other properties are unchecked.", "properties": {"barrier for holes": {"bar": "missed, with an error in a change of 0.63 eV, where 0.5 was allowed and predicting no change gives 1.03", "least_change_taken_as_resolved": "0.65 eV"}}, "failed": {"barrier for electrons": "an error in a change of 1.63 eV, against a bar of 0.50 and 1.60 for predicting no change"}}, "known_limit": "Against 12 measured cases on GaN and SiC, ten of this method's conduction edges were within about 0.8 eV, as often high as low. MgO's was about 3 eV too low, and that of an oxide of Al and Ti 1.5 eV too high. So a change in the barrier for electrons between insulators was no better than predicting none. Where our DFT code holds a lanthanide's 4f shell in the core, it uses pslibrary's PAW files with an added f projector. That projector was set by agreement with VASP, so a repeat in VASP isn't wholly independent.", "caveats": ["The learned potential treated Dy as Y. DFT has Dy with its 4f shell in the core, so the edges leave out any 4f levels.", "By our own rule, a cell is partly crystallised if its cations' strongest Bragg peak is over half a perfect crystal's. Glassy ones have 0.15 to 0.4 of it, and some lie between.", "The hybrid's gaps of these glasses can miss those of real films by about 2 eV either way. Silica's is 9.9 eV against a measured 8.9 (Afanas'ev and Stesmans, 2000), and MgO's barriers on GaN are 2.3 eV for holes and 0.1 for electrons, against a measured 1.2 and 2.8 (Supardan and colleagues, 2019)."], "against_photoemission": "This very pair wasn't compared. In the check's Al₂O₃ on 4H-SiC, the insulator's conduction edge over the channel's valence edge is 0.82 eV below one group's measured value, and the barrier for holes is 0.71 eV above one group's measured value. This design may miss by another amount.", "quench_ps": 13.8, "partly_crystallised": false, "strongest_bragg_peak_of_the_cations": 0.221, "barriers_ev": {"electrons": 0.855, "holes": 2.533}, "r2scan_gap_at_one_k_point_ev": 2.62, "largest_force_left_ev_angstrom": 0.087, "structure_from_learned_potential": {"lattice_angstrom": [[9.228, 5.328, 0.0], [-9.228, 5.328, 0.0], [0.0, 0.0, 44.083]], "sites_fractional": [["Si", 0.0014, 0.5038, 0.621], ["Si", 0.1757, 0.8351, 0.6209], ["Si", 0.0028, 0.0046, 0.6226], ["Si", 0.171, 0.3457, 0.6234], ["Si", 0.3421, 0.6754, 0.6188], ["Si", 0.3376, 0.1722, 0.6219], ["Si", 0.5036, 0.5046, 0.6228], ["Si", 0.6743, 0.8426, 0.623], ["Si", 0.5059, 0.0062, 0.6197], ["Si", 0.6644, 0.3337, 0.6203], ["Si", 0.8353, 0.666, 0.6239], ["Si", 0.8337, 0.1683, 0.6218], ["C", 0.1697, 0.6677, 0.6062], ["C", 0.3372, 0.0051, 0.607], ["C", 0.1699, 0.1746, 0.6095], ["C", 0.3377, 0.5049, 0.6075], ["C", 0.5077, 0.8404, 0.6067], ["C", 0.5007, 0.338, 0.6069], ["C", 0.6711, 0.6718, 0.609], ["C", 0.8383, 0.0043, 0.6073], ["C", 0.67, 0.1708, 0.6062], ["C", 0.8343, 0.5015, 0.6079], ["C", 0.0043, 0.8353, 0.6094], ["C", 0.0022, 0.3368, 0.6083], ["Si", 0.1666, 0.6665, 0.5639], ["Si", 0.3339, 0.0011, 0.5643], ["Si", 0.1671, 0.1685, 0.5653], ["Si", 0.3339, 0.5001, 0.5645], ["Si", 0.5018, 0.8346, 0.564], ["Si", 0.4999, 0.3342, 0.5644], ["Si", 0.6676, 0.6676, 0.5654], ["Si", 0.834, 0.0003, 0.5647], ["Si", 0.6672, 0.1672, 0.564], ["Si", 0.8334, 0.5004, 0.5647], ["Si", 0.0002, 0.8334, 0.5653], ["Si", 0.0005, 0.3337, 0.5649], ["C", 0.1667, 0.5, 0.5504], ["C", 0.3333, 0.8333, 0.5504], ["C", 0.1667, 1.0, 0.5504], ["C", 0.3333, 0.3333, 0.5504], ["C", 0.5, 0.6667, 0.5504], ["C", 0.5, 0.1667, 0.5504], ["C", 0.6667, 0.5, 0.5504], ["C", 0.8333, 0.8333, 0.5504], ["C", 0.6667, 1.0, 0.5504], ["C", 0.8333, 0.3333, 0.5504], ["C", 0.0, 0.6667, 0.5504], ["C", 0.0, 0.1667, 0.5504], ["Si", 0.1667, 0.5, 0.5074], ["Si", 0.3333, 0.8333, 0.5074], ["Si", 0.1667, 1.0, 0.5074], ["Si", 0.3333, 0.3333, 0.5074], ["Si", 0.5, 0.6667, 0.5074], ["Si", 0.5, 0.1667, 0.5074], ["Si", 0.6667, 0.5, 0.5074], ["Si", 0.8333, 0.8333, 0.5074], ["Si", 0.6667, 1.0, 0.5074], ["Si", 0.8333, 0.3333, 0.5074], ["Si", 0.0, 0.6667, 0.5074], ["Si", 0.0, 0.1667, 0.5074], ["C", 0.1667, 0.6667, 0.4931], ["C", 0.3333, 0.0, 0.4931], ["C", 0.1667, 0.1667, 0.4931], ["C", 0.3333, 0.5, 0.4931], ["C", 0.5, 0.8333, 0.4931], ["C", 0.5, 0.3333, 0.4931], ["C", 0.6667, 0.6667, 0.4931], ["C", 0.8333, 0.0, 0.4931], ["C", 0.6667, 0.1667, 0.4931], ["C", 0.8333, 0.5, 0.4931], ["C", 0.0, 0.8333, 0.4931], ["C", 0.0, 0.3333, 0.4931], ["Si", 0.1667, 0.6667, 0.4503], ["Si", 0.3333, 0.0, 0.4503], ["Si", 0.1667, 0.1667, 0.4503], ["Si", 0.3333, 0.5, 0.4503], ["Si", 0.5, 0.8333, 0.4503], ["Si", 0.5, 0.3333, 0.4503], ["Si", 0.6667, 0.6667, 0.4503], ["Si", 0.8333, 0.0, 0.4503], ["Si", 0.6667, 0.1667, 0.4503], ["Si", 0.8333, 0.5, 0.4503], ["Si", 0.0, 0.8333, 0.4503], ["Si", 0.0, 0.3333, 0.4503], ["C", 1.0, 0.5, 0.4361], ["C", 0.1667, 0.8333, 0.4361], ["C", 0.0, 0.0, 0.4361], ["C", 0.1667, 0.3333, 0.4361], ["C", 0.3333, 0.6667, 0.4361], ["C", 0.3333, 0.1667, 0.4361], ["C", 0.5, 0.5, 0.4361], ["C", 0.6667, 0.8333, 0.4361], ["C", 0.5, 1.0, 0.4361], ["C", 0.6667, 0.3333, 0.4361], ["C", 0.8333, 0.6667, 0.4361], ["C", 0.8333, 0.1667, 0.4361], ["Si", 1.0, 0.5, 0.3932], ["Si", 0.1667, 0.8333, 0.3932], ["Si", 0.0, 0.0, 0.3932], ["Si", 0.1667, 0.3333, 0.3932], ["Si", 0.3333, 0.6667, 0.3932], ["Si", 0.3333, 0.1667, 0.3932], ["Si", 0.5, 0.5, 0.3932], ["Si", 0.6667, 0.8333, 0.3932], ["Si", 0.5, 1.0, 0.3932], ["Si", 0.6667, 0.3333, 0.3932], ["Si", 0.8333, 0.6667, 0.3932], ["Si", 0.8333, 0.1667, 0.3932], ["C", 0.1667, 0.6667, 0.3789], ["C", 0.3333, 0.0, 0.3789], ["C", 0.1667, 0.1667, 0.3789], ["C", 0.3333, 0.5, 0.3789], ["C", 0.5, 0.8333, 0.3789], ["C", 0.5, 0.3333, 0.3789], ["C", 0.6667, 0.6667, 0.3789], ["C", 0.8333, 0.0, 0.3789], ["C", 0.6667, 0.1667, 0.3789], ["C", 0.8333, 0.5, 0.3789], ["C", 0.0, 0.8333, 0.3789], ["C", 0.0, 0.3333, 0.3789], ["H", 0.1667, 0.6667, 0.3546], ["H", 0.3333, 0.0, 0.3546], ["H", 0.1667, 0.1667, 0.3546], ["H", 0.3333, 0.5, 0.3546], ["H", 0.5, 0.8333, 0.3546], ["H", 0.5, 0.3333, 0.3546], ["H", 0.6667, 0.6667, 0.3546], ["H", 0.8333, 0.0, 0.3546], ["H", 0.6667, 0.1667, 0.3546], ["H", 0.8333, 0.5, 0.3546], ["H", 0.0, 0.8333, 0.3546], ["H", 0.0, 0.3333, 0.3546], ["Si", 0.9993, 0.4973, 0.9978], ["Si", 0.1651, 0.8343, 0.9984], ["Si", 0.0004, 0.0054, 0.0016], ["Si", 0.1591, 0.3318, 0.0018], ["Si", 0.3376, 0.6634, 0.9965], ["Si", 0.3298, 0.1683, 0.0015], ["Si", 0.5035, 0.5007, 0.0018], ["Si", 0.6649, 0.836, 0.0], ["Si", 0.4927, 0.0012, 0.9977], ["Si", 0.6645, 0.3345, 0.9985], ["Si", 0.8346, 0.6746, 0.9995], ["Si", 0.8285, 0.1656, 0.0002], ["C", 0.1683, 0.6663, 0.0108], ["C", 0.3294, 0.9996, 0.014], ["C", 0.1651, 0.1692, 0.0156], ["C", 0.3318, 0.4993, 0.0138], ["C", 0.4965, 0.8342, 0.0122], ["C", 0.4994, 0.3322, 0.0148], ["C", 0.6679, 0.6707, 0.015], ["C", 0.8315, 0.0008, 0.0149], ["C", 0.661, 0.1654, 0.0132], ["C", 0.8346, 0.5037, 0.012], ["C", 0.0025, 0.8373, 0.0143], ["C", 0.9947, 0.3341, 0.015], ["Si", 0.1672, 0.6665, 0.0559], ["Si", 0.3327, 0.9996, 0.0569], ["Si", 0.1664, 0.167, 0.0579], ["Si", 0.333, 0.5006, 0.0569], ["Si", 0.499, 0.8334, 0.0562], ["Si", 0.5002, 0.3329, 0.0573], ["Si", 0.6674, 0.6677, 0.0573], ["Si", 0.8328, 1.0, 0.0574], ["Si", 0.6651, 0.1661, 0.0564], ["Si", 0.8337, 0.5005, 0.0561], ["Si", 0.0007, 0.834, 0.0571], ["Si", 0.9987, 0.3338, 0.0574], ["C", 0.1667, 0.5, 0.0713], ["C", 0.3333, 0.8333, 0.0713], ["C", 0.1667, 1.0, 0.0713], ["C", 0.3333, 0.3333, 0.0713], ["C", 0.5, 0.6667, 0.0713], ["C", 0.5, 0.1667, 0.0713], ["C", 0.6667, 0.5, 0.0713], ["C", 0.8333, 0.8333, 0.0713], ["C", 0.6667, 1.0, 0.0713], ["C", 0.8333, 0.3333, 0.0713], ["C", 0.0, 0.6667, 0.0713], ["C", 0.0, 0.1667, 0.0713], ["Si", 0.1667, 0.5, 0.1142], ["Si", 0.3333, 0.8333, 0.1142], ["Si", 0.1667, 1.0, 0.1142], ["Si", 0.3333, 0.3333, 0.1142], ["Si", 0.5, 0.6667, 0.1142], ["Si", 0.5, 0.1667, 0.1142], ["Si", 0.6667, 0.5, 0.1142], ["Si", 0.8333, 0.8333, 0.1142], ["Si", 0.6667, 1.0, 0.1142], ["Si", 0.8333, 0.3333, 0.1142], ["Si", 0.0, 0.6667, 0.1142], ["Si", 0.0, 0.1667, 0.1142], ["C", 0.1667, 0.6667, 0.1285], ["C", 0.3333, 0.0, 0.1285], ["C", 0.1667, 0.1667, 0.1285], ["C", 0.3333, 0.5, 0.1285], ["C", 0.5, 0.8333, 0.1285], ["C", 0.5, 0.3333, 0.1285], ["C", 0.6667, 0.6667, 0.1285], ["C", 0.8333, 0.0, 0.1285], ["C", 0.6667, 0.1667, 0.1285], ["C", 0.8333, 0.5, 0.1285], ["C", 0.0, 0.8333, 0.1285], ["C", 0.0, 0.3333, 0.1285], ["Si", 0.1667, 0.6667, 0.1714], ["Si", 0.3333, 0.0, 0.1714], ["Si", 0.1667, 0.1667, 0.1714], ["Si", 0.3333, 0.5, 0.1714], ["Si", 0.5, 0.8333, 0.1714], ["Si", 0.5, 0.3333, 0.1714], ["Si", 0.6667, 0.6667, 0.1714], ["Si", 0.8333, 0.0, 0.1714], ["Si", 0.6667, 0.1667, 0.1714], ["Si", 0.8333, 0.5, 0.1714], ["Si", 0.0, 0.8333, 0.1714], ["Si", 0.0, 0.3333, 0.1714], ["C", 1.0, 0.5, 0.1855], ["C", 0.1667, 0.8333, 0.1855], ["C", 0.0, 0.0, 0.1855], ["C", 0.1667, 0.3333, 0.1855], ["C", 0.3333, 0.6667, 0.1855], ["C", 0.3333, 0.1667, 0.1855], ["C", 0.5, 0.5, 0.1855], ["C", 0.6667, 0.8333, 0.1855], ["C", 0.5, 1.0, 0.1855], ["C", 0.6667, 0.3333, 0.1855], ["C", 0.8333, 0.6667, 0.1855], ["C", 0.8333, 0.1667, 0.1855], ["Si", 1.0, 0.5, 0.2285], ["Si", 0.1667, 0.8333, 0.2285], ["Si", 0.0, 0.0, 0.2285], ["Si", 0.1667, 0.3333, 0.2285], ["Si", 0.3333, 0.6667, 0.2285], ["Si", 0.3333, 0.1667, 0.2285], ["Si", 0.5, 0.5, 0.2285], ["Si", 0.6667, 0.8333, 0.2285], ["Si", 0.5, 1.0, 0.2285], ["Si", 0.6667, 0.3333, 0.2285], ["Si", 0.8333, 0.6667, 0.2285], ["Si", 0.8333, 0.1667, 0.2285], ["C", 0.1667, 0.6667, 0.2428], ["C", 0.3333, 0.0, 0.2428], ["C", 0.1667, 0.1667, 0.2428], ["C", 0.3333, 0.5, 0.2428], ["C", 0.5, 0.8333, 0.2428], ["C", 0.5, 0.3333, 0.2428], ["C", 0.6667, 0.6667, 0.2428], ["C", 0.8333, 0.0, 0.2428], ["C", 0.6667, 0.1667, 0.2428], ["C", 0.8333, 0.5, 0.2428], ["C", 0.0, 0.8333, 0.2428], ["C", 0.0, 0.3333, 0.2428], ["H", 0.1667, 0.6667, 0.267], ["H", 0.3333, 0.0, 0.267], ["H", 0.1667, 0.1667, 0.267], ["H", 0.3333, 0.5, 0.267], ["H", 0.5, 0.8333, 0.267], ["H", 0.5, 0.3333, 0.267], ["H", 0.6667, 0.6667, 0.267], ["H", 0.8333, 0.0, 0.267], ["H", 0.6667, 0.1667, 0.267], ["H", 0.8333, 0.5, 0.267], ["H", 0.0, 0.8333, 0.267], ["H", 0.0, 0.3333, 0.267], ["O", 0.475, 0.344, 0.811], ["Al", 0.2965, 0.0128, 0.9408], ["O", 0.4466, 0.9368, 0.7797], ["O", 0.8887, 0.8584, 0.7101], ["O", 0.2505, 0.6756, 0.8982], ["Dy", 0.7306, 0.2259, 0.8702], ["O", 0.749, 0.5679, 0.724], ["O", 0.1671, 0.8385, 0.9598], ["O", 0.6812, 0.8585, 0.6601], ["Dy", 0.7678, 0.9029, 0.8637], ["O", 0.0098, 0.0484, 0.8585], ["O", 0.6591, 0.1869, 0.7031], ["Dy", 0.3361, 0.3505, 0.6954], ["O", 0.3434, 0.687, 0.6563], ["Al", 0.1838, 0.1435, 0.7494], ["O", 0.2869, 0.286, 0.8673], ["O", 0.8546, 0.1024, 0.7134], ["Al", 0.9518, 0.301, 0.9398], ["Al", 0.153, 0.1819, 0.9408], ["O", 0.8655, 0.872, 0.8148], ["O", 0.4931, 0.2923, 0.7118], ["O", 0.038, 0.7099, 0.7995], ["Al", 0.121, 0.6354, 0.7348], ["O", 0.1618, 0.5575, 0.8339], ["Al", 0.4963, 0.1725, 0.6811], ["O", 0.5185, 0.5645, 0.9068], ["O", 0.0062, 0.0064, 0.6597], ["Al", 0.0245, 0.0584, 0.8118], ["O", 0.8893, 0.1052, 0.7923], ["Dy", 0.1185, 0.8999, 0.6939], ["O", 0.761, 0.4038, 0.8372], ["O", 0.0262, 0.2147, 0.915], ["Al", 0.7063, 0.385, 0.9252], ["O", 0.9879, 0.4602, 0.724], ["Al", 0.108, 0.5928, 0.7978], ["O", 0.141, 0.1086, 0.7097], ["O", 0.3042, 0.3466, 0.9248], ["Dy", 0.2263, 0.9252, 0.789], ["O", 0.1858, 0.308, 0.7457], ["O", 0.7109, 0.6759, 0.8613], ["O", 0.2022, 0.8294, 0.6574], ["Al", 0.1799, 0.5484, 0.6744], ["O", 0.3589, 0.9941, 0.7025], ["Al", 0.955, 0.0356, 0.6963], ["O", 0.3472, 0.9647, 0.9061], ["Dy", 0.0452, 0.6586, 0.9233], ["O", 0.0829, 0.7766, 0.7367], ["Dy", 0.9665, 0.268, 0.7522], ["Dy", 0.8407, 0.635, 0.8304], ["Al", 0.4025, 0.5217, 0.9409], ["O", 0.8291, 0.1675, 0.9637], ["O", 0.5165, 0.506, 0.9657], ["O", 0.4609, 0.9952, 0.9605], ["Dy", 0.8766, 0.7638, 0.7575], ["O", 0.0049, 0.4841, 0.9594], ["O", 0.7309, 0.5895, 0.787], ["Al", 0.3802, 0.8531, 0.6824], ["O", 0.6754, 0.8458, 0.9627], ["O", 0.2493, 0.6777, 0.7053], ["Al", 0.4927, 0.9514, 0.82], ["O", 0.6428, 0.9935, 0.8864], ["O", 0.2124, 0.0661, 0.824], ["O", 0.8217, 0.1596, 0.6582], ["O", 0.3048, 0.1546, 0.9645], ["O", 0.1332, 0.3139, 0.9652], ["Al", 0.2071, 0.7007, 0.861], ["Al", 0.6977, 0.0516, 0.6878], ["O", 0.5592, 0.3149, 0.8984], ["Dy", 0.5128, 0.1071, 0.7434], ["O", 0.3576, 0.6506, 0.9582], ["O", 0.4735, 0.5605, 0.7238], ["O", 0.8289, 0.6468, 0.6611], ["O", 0.5394, 0.8912, 0.7073], ["O", 0.0114, 0.5122, 0.6591], ["Al", 0.0573, 0.3612, 0.8248], ["O", 0.6224, 0.898, 0.8229], ["Al", 0.709, 0.6474, 0.9001], ["O", 0.2276, 0.6514, 0.7668], ["Al", 0.6166, 0.2985, 0.8121], ["O", 0.0634, 0.7392, 0.871], ["O", 0.1828, 0.3852, 0.6618], ["Al", 0.0774, 0.2159, 0.8775], ["O", 0.1531, 0.2697, 0.8144], ["Dy", 0.4606, 0.7407, 0.7462], ["O", 0.8495, 0.7109, 0.963], ["O", 0.5619, 0.1315, 0.8309], ["Al", 0.4276, 0.3689, 0.8965], ["Al", 0.3063, 0.261, 0.8273], ["O", 0.3484, 0.1761, 0.6593], ["O", 0.4997, 0.5052, 0.66], ["Al", 0.8371, 0.8606, 0.9484], ["Dy", 0.5656, 0.4389, 0.7575], ["O", 0.0588, 0.0018, 0.773], ["O", 0.5096, 0.0092, 0.6575], ["O", 0.6456, 0.3193, 0.6571], ["O", 0.9946, 0.4063, 0.7921], ["Dy", 0.4707, 0.8654, 0.9203], ["O", 0.6455, 0.2893, 0.7726], ["O", 0.9975, 0.0141, 0.9635], ["O", 0.9685, 0.2777, 0.8582], ["O", 0.3325, 0.1289, 0.7606], ["Dy", 0.6734, 0.684, 0.691], ["Dy", 0.8058, 0.4395, 0.6939], ["O", 0.3172, 0.8551, 0.8371], ["O", 0.8077, 0.5667, 0.9124], ["O", 0.6797, 0.8197, 0.7621], ["O", 0.8372, 0.3341, 0.9133], ["Dy", 0.1972, 0.9813, 0.8726], ["Al", 0.7487, 0.922, 0.7948], ["O", 0.6601, 0.3377, 0.9621], ["O", 0.8038, 0.8327, 0.91], ["O", 0.1718, 0.0533, 0.9166]]}, "structure_after_r2scan": {"lattice_angstrom": [[9.228, 5.328, 0.0], [-9.228, 5.328, 0.0], [0.0, 0.0, 44.083]], "sites_fractional": [["Si", 0.9999, 0.5005, 0.6211], ["Si", 0.1743, 0.832, 0.6209], ["Si", 0.0013, 0.0006, 0.6229], ["Si", 0.1693, 0.3413, 0.6232], ["Si", 0.34, 0.6718, 0.6189], ["Si", 0.3364, 0.1687, 0.6221], ["Si", 0.5016, 0.5007, 0.6229], ["Si", 0.6731, 0.8403, 0.6236], ["Si", 0.504, 0.0026, 0.6197], ["Si", 0.6626, 0.3299, 0.6206], ["Si", 0.8346, 0.663, 0.6241], ["Si", 0.8325, 0.1658, 0.622], ["C", 0.1683, 0.6648, 0.6062], ["C", 0.336, 0.0022, 0.607], ["C", 0.1685, 0.171, 0.6097], ["C", 0.3363, 0.502, 0.6076], ["C", 0.5061, 0.8372, 0.607], ["C", 0.4996, 0.3351, 0.607], ["C", 0.6698, 0.6694, 0.6096], ["C", 0.8372, 0.0018, 0.6076], ["C", 0.6684, 0.1676, 0.6063], ["C", 0.8328, 0.4984, 0.6081], ["C", 0.0032, 0.8325, 0.6094], ["C", 0.0009, 0.334, 0.6083], ["Si", 0.1664, 0.6659, 0.564], ["Si", 0.3338, 0.0007, 0.5644], ["Si", 0.1669, 0.1679, 0.5654], ["Si", 0.3337, 0.4996, 0.5646], ["Si", 0.5017, 0.8341, 0.5642], ["Si", 0.4997, 0.3337, 0.5645], ["Si", 0.6674, 0.6674, 0.5656], ["Si", 0.8338, 0.9999, 0.5649], ["Si", 0.6669, 0.1667, 0.5641], ["Si", 0.8331, 0.4997, 0.5648], ["Si", 0.0, 0.8328, 0.5654], ["Si", 0.0002, 0.3331, 0.5649], ["C", 0.1667, 0.5, 0.5504], ["C", 0.3333, 0.8333, 0.5504], ["C", 0.1667, 1.0, 0.5504], ["C", 0.3333, 0.3333, 0.5504], ["C", 0.5, 0.6667, 0.5504], ["C", 0.5, 0.1667, 0.5504], ["C", 0.6667, 0.5, 0.5504], ["C", 0.8333, 0.8333, 0.5504], ["C", 0.6667, 1.0, 0.5504], ["C", 0.8333, 0.3333, 0.5504], ["C", 0.0, 0.6667, 0.5504], ["C", 0.0, 0.1667, 0.5504], ["Si", 0.1667, 0.5, 0.5074], ["Si", 0.3333, 0.8333, 0.5074], ["Si", 0.1667, 1.0, 0.5074], ["Si", 0.3333, 0.3333, 0.5074], ["Si", 0.5, 0.6667, 0.5074], ["Si", 0.5, 0.1667, 0.5074], ["Si", 0.6667, 0.5, 0.5074], ["Si", 0.8333, 0.8333, 0.5074], ["Si", 0.6667, 1.0, 0.5074], ["Si", 0.8333, 0.3333, 0.5074], ["Si", 0.0, 0.6667, 0.5074], ["Si", 0.0, 0.1667, 0.5074], ["C", 0.1667, 0.6667, 0.4931], ["C", 0.3333, 0.0, 0.4931], ["C", 0.1667, 0.1667, 0.4931], ["C", 0.3333, 0.5, 0.4931], ["C", 0.5, 0.8333, 0.4931], ["C", 0.5, 0.3333, 0.4931], ["C", 0.6667, 0.6667, 0.4931], ["C", 0.8333, 0.0, 0.4931], ["C", 0.6667, 0.1667, 0.4931], ["C", 0.8333, 0.5, 0.4931], ["C", 0.0, 0.8333, 0.4931], ["C", 0.0, 0.3333, 0.4931], ["Si", 0.1667, 0.6667, 0.4503], ["Si", 0.3333, 0.0, 0.4503], ["Si", 0.1667, 0.1667, 0.4503], ["Si", 0.3333, 0.5, 0.4503], ["Si", 0.5, 0.8333, 0.4503], ["Si", 0.5, 0.3333, 0.4503], ["Si", 0.6667, 0.6667, 0.4503], ["Si", 0.8333, 0.0, 0.4503], ["Si", 0.6667, 0.1667, 0.4503], ["Si", 0.8333, 0.5, 0.4503], ["Si", 0.0, 0.8333, 0.4503], ["Si", 0.0, 0.3333, 0.4503], ["C", 1.0, 0.5, 0.4361], ["C", 0.1667, 0.8333, 0.4361], ["C", 0.0, 0.0, 0.4361], ["C", 0.1667, 0.3333, 0.4361], ["C", 0.3333, 0.6667, 0.4361], ["C", 0.3333, 0.1667, 0.4361], ["C", 0.5, 0.5, 0.4361], ["C", 0.6667, 0.8333, 0.4361], ["C", 0.5, 1.0, 0.4361], ["C", 0.6667, 0.3333, 0.4361], ["C", 0.8333, 0.6667, 0.4361], ["C", 0.8333, 0.1667, 0.4361], ["Si", 1.0, 0.5, 0.3932], ["Si", 0.1667, 0.8333, 0.3932], ["Si", 0.0, 0.0, 0.3932], ["Si", 0.1667, 0.3333, 0.3932], ["Si", 0.3333, 0.6667, 0.3932], ["Si", 0.3333, 0.1667, 0.3932], ["Si", 0.5, 0.5, 0.3932], ["Si", 0.6667, 0.8333, 0.3932], ["Si", 0.5, 1.0, 0.3932], ["Si", 0.6667, 0.3333, 0.3932], ["Si", 0.8333, 0.6667, 0.3932], ["Si", 0.8333, 0.1667, 0.3932], ["C", 0.1667, 0.6667, 0.3789], ["C", 0.3333, 0.0, 0.3789], ["C", 0.1667, 0.1667, 0.3789], ["C", 0.3333, 0.5, 0.3789], ["C", 0.5, 0.8333, 0.3789], ["C", 0.5, 0.3333, 0.3789], ["C", 0.6667, 0.6667, 0.3789], ["C", 0.8333, 0.0, 0.3789], ["C", 0.6667, 0.1667, 0.3789], ["C", 0.8333, 0.5, 0.3789], ["C", 0.0, 0.8333, 0.3789], ["C", 0.0, 0.3333, 0.3789], ["H", 0.1667, 0.6667, 0.3546], ["H", 0.3333, 0.0, 0.3546], ["H", 0.1667, 0.1667, 0.3546], ["H", 0.3333, 0.5, 0.3546], ["H", 0.5, 0.8333, 0.3546], ["H", 0.5, 0.3333, 0.3546], ["H", 0.6667, 0.6667, 0.3546], ["H", 0.8333, 0.0, 0.3546], ["H", 0.6667, 0.1667, 0.3546], ["H", 0.8333, 0.5, 0.3546], ["H", 0.0, 0.8333, 0.3546], ["H", 0.0, 0.3333, 0.3546], ["Si", 0.9979, 0.4942, 0.9979], ["Si", 0.1638, 0.8311, 0.9988], ["Si", 0.9989, 0.002, 0.0017], ["Si", 0.1581, 0.3289, 0.0016], ["Si", 0.3365, 0.6602, 0.9967], ["Si", 0.3286, 0.1651, 0.0015], ["Si", 0.5017, 0.4979, 0.0017], ["Si", 0.6641, 0.8333, 0.0001], ["Si", 0.492, 0.9985, 0.9979], ["Si", 0.6636, 0.3318, 0.9986], ["Si", 0.833, 0.6712, 0.9997], ["Si", 0.8277, 0.1629, 0.0004], ["C", 0.1673, 0.6635, 0.0109], ["C", 0.3287, 0.9973, 0.0141], ["C", 0.1641, 0.1666, 0.0155], ["C", 0.3304, 0.4963, 0.0138], ["C", 0.4958, 0.8318, 0.0122], ["C", 0.4982, 0.3298, 0.0146], ["C", 0.6661, 0.6676, 0.0149], ["C", 0.8307, 0.9983, 0.015], ["C", 0.6606, 0.1632, 0.0133], ["C", 0.8334, 0.5011, 0.0121], ["C", 0.0013, 0.8345, 0.0144], ["C", 0.9944, 0.3317, 0.015], ["Si", 0.167, 0.6659, 0.0558], ["Si", 0.3325, 0.9993, 0.0569], ["Si", 0.1661, 0.1666, 0.0578], ["Si", 0.3326, 0.4998, 0.0569], ["Si", 0.4989, 0.8329, 0.0562], ["Si", 0.4998, 0.3323, 0.0572], ["Si", 0.667, 0.6672, 0.0572], ["Si", 0.8327, 0.9995, 0.0574], ["Si", 0.6649, 0.1656, 0.0564], ["Si", 0.8335, 0.5001, 0.0561], ["Si", 0.0006, 0.8336, 0.0571], ["Si", 0.9987, 0.3334, 0.0573], ["C", 0.1667, 0.5, 0.0713], ["C", 0.3333, 0.8333, 0.0713], ["C", 0.1667, 1.0, 0.0713], ["C", 0.3333, 0.3333, 0.0713], ["C", 0.5, 0.6667, 0.0713], ["C", 0.5, 0.1667, 0.0713], ["C", 0.6667, 0.5, 0.0713], ["C", 0.8333, 0.8333, 0.0713], ["C", 0.6667, 1.0, 0.0713], ["C", 0.8333, 0.3333, 0.0713], ["C", 0.0, 0.6667, 0.0713], ["C", 0.0, 0.1667, 0.0713], ["Si", 0.1667, 0.5, 0.1142], ["Si", 0.3333, 0.8333, 0.1142], ["Si", 0.1667, 1.0, 0.1142], ["Si", 0.3333, 0.3333, 0.1142], ["Si", 0.5, 0.6667, 0.1142], ["Si", 0.5, 0.1667, 0.1142], ["Si", 0.6667, 0.5, 0.1142], ["Si", 0.8333, 0.8333, 0.1142], ["Si", 0.6667, 1.0, 0.1142], ["Si", 0.8333, 0.3333, 0.1142], ["Si", 0.0, 0.6667, 0.1142], ["Si", 0.0, 0.1667, 0.1142], ["C", 0.1667, 0.6667, 0.1285], ["C", 0.3333, 0.0, 0.1285], ["C", 0.1667, 0.1667, 0.1285], ["C", 0.3333, 0.5, 0.1285], ["C", 0.5, 0.8333, 0.1285], ["C", 0.5, 0.3333, 0.1285], ["C", 0.6667, 0.6667, 0.1285], ["C", 0.8333, 0.0, 0.1285], ["C", 0.6667, 0.1667, 0.1285], ["C", 0.8333, 0.5, 0.1285], ["C", 0.0, 0.8333, 0.1285], ["C", 0.0, 0.3333, 0.1285], ["Si", 0.1667, 0.6667, 0.1714], ["Si", 0.3333, 0.0, 0.1714], ["Si", 0.1667, 0.1667, 0.1714], ["Si", 0.3333, 0.5, 0.1714], ["Si", 0.5, 0.8333, 0.1714], ["Si", 0.5, 0.3333, 0.1714], ["Si", 0.6667, 0.6667, 0.1714], ["Si", 0.8333, 0.0, 0.1714], ["Si", 0.6667, 0.1667, 0.1714], ["Si", 0.8333, 0.5, 0.1714], ["Si", 0.0, 0.8333, 0.1714], ["Si", 0.0, 0.3333, 0.1714], ["C", 1.0, 0.5, 0.1855], ["C", 0.1667, 0.8333, 0.1855], ["C", 0.0, 0.0, 0.1855], ["C", 0.1667, 0.3333, 0.1855], ["C", 0.3333, 0.6667, 0.1855], ["C", 0.3333, 0.1667, 0.1855], ["C", 0.5, 0.5, 0.1855], ["C", 0.6667, 0.8333, 0.1855], ["C", 0.5, 1.0, 0.1855], ["C", 0.6667, 0.3333, 0.1855], ["C", 0.8333, 0.6667, 0.1855], ["C", 0.8333, 0.1667, 0.1855], ["Si", 1.0, 0.5, 0.2285], ["Si", 0.1667, 0.8333, 0.2285], ["Si", 0.0, 0.0, 0.2285], ["Si", 0.1667, 0.3333, 0.2285], ["Si", 0.3333, 0.6667, 0.2285], ["Si", 0.3333, 0.1667, 0.2285], ["Si", 0.5, 0.5, 0.2285], ["Si", 0.6667, 0.8333, 0.2285], ["Si", 0.5, 1.0, 0.2285], ["Si", 0.6667, 0.3333, 0.2285], ["Si", 0.8333, 0.6667, 0.2285], ["Si", 0.8333, 0.1667, 0.2285], ["C", 0.1667, 0.6667, 0.2428], ["C", 0.3333, 0.0, 0.2428], ["C", 0.1667, 0.1667, 0.2428], ["C", 0.3333, 0.5, 0.2428], ["C", 0.5, 0.8333, 0.2428], ["C", 0.5, 0.3333, 0.2428], ["C", 0.6667, 0.6667, 0.2428], ["C", 0.8333, 0.0, 0.2428], ["C", 0.6667, 0.1667, 0.2428], ["C", 0.8333, 0.5, 0.2428], ["C", 0.0, 0.8333, 0.2428], ["C", 0.0, 0.3333, 0.2428], ["H", 0.1667, 0.6667, 0.267], ["H", 0.3333, 0.0, 0.267], ["H", 0.1667, 0.1667, 0.267], ["H", 0.3333, 0.5, 0.267], ["H", 0.5, 0.8333, 0.267], ["H", 0.5, 0.3333, 0.267], ["H", 0.6667, 0.6667, 0.267], ["H", 0.8333, 0.0, 0.267], ["H", 0.6667, 0.1667, 0.267], ["H", 0.8333, 0.5, 0.267], ["H", 0.0, 0.8333, 0.267], ["H", 0.0, 0.3333, 0.267], ["O", 0.4708, 0.3264, 0.8112], ["Al", 0.2952, 0.0053, 0.941], ["O", 0.444, 0.9198, 0.7795], ["O", 0.8845, 0.8456, 0.7108], ["O", 0.2512, 0.664, 0.8988], ["Dy", 0.7261, 0.2102, 0.8707], ["O", 0.7451, 0.5536, 0.7239], ["O", 0.1651, 0.8331, 0.9602], ["O", 0.6801, 0.8573, 0.6611], ["Dy", 0.7642, 0.8892, 0.8636], ["O", 0.0063, 0.0295, 0.8589], ["O", 0.6552, 0.1742, 0.703], ["Dy", 0.3344, 0.3392, 0.6952], ["O", 0.3405, 0.6808, 0.6565], ["Al", 0.1813, 0.1282, 0.7495], ["O", 0.2834, 0.2673, 0.8675], ["O", 0.8492, 0.0879, 0.7131], ["Al", 0.9536, 0.2933, 0.9401], ["Al", 0.1507, 0.1727, 0.9409], ["O", 0.8615, 0.8548, 0.8143], ["O", 0.4894, 0.2795, 0.712], ["O", 0.0326, 0.6928, 0.8], ["Al", 0.1161, 0.6196, 0.7352], ["O", 0.1522, 0.5375, 0.8349], ["Al", 0.4928, 0.1616, 0.6811], ["O", 0.5163, 0.5521, 0.9066], ["O", 0.0025, 0.9964, 0.66], ["Al", 0.0206, 0.0406, 0.8115], ["O", 0.8848, 0.0875, 0.7921], ["Dy", 0.1116, 0.8844, 0.6943], ["O", 0.7554, 0.3858, 0.8372], ["O", 0.0234, 0.2026, 0.9151], ["Al", 0.7074, 0.3752, 0.9253], ["O", 0.9828, 0.4445, 0.7246], ["Al", 0.1022, 0.5752, 0.7985], ["O", 0.1373, 0.0943, 0.7099], ["O", 0.301, 0.3371, 0.9243], ["Dy", 0.2224, 0.9068, 0.7885], ["O", 0.1817, 0.2925, 0.7464], ["O", 0.7098, 0.6635, 0.8617], ["O", 0.2007, 0.8235, 0.6574], ["Al", 0.1777, 0.5393, 0.6742], ["O", 0.3526, 0.9825, 0.7027], ["Al", 0.9513, 0.0222, 0.6967], ["O", 0.3424, 0.9518, 0.9066], ["Dy", 0.0469, 0.6537, 0.9242], ["O", 0.0788, 0.7616, 0.7372], ["Dy", 0.9624, 0.2519, 0.7522], ["Dy", 0.834, 0.6162, 0.8304], ["Al", 0.3976, 0.5129, 0.9404], ["O", 0.8285, 0.1635, 0.964], ["O", 0.5111, 0.5004, 0.9656], ["O", 0.4587, 0.9897, 0.9606], ["Dy", 0.872, 0.7483, 0.7579], ["O", 0.0033, 0.4792, 0.9595], ["O", 0.7259, 0.5723, 0.7871], ["Al", 0.3751, 0.8436, 0.6823], ["O", 0.6748, 0.842, 0.9628], ["O", 0.2437, 0.6644, 0.7056], ["Al", 0.4884, 0.9337, 0.8199], ["O", 0.6385, 0.9789, 0.8866], ["O", 0.2072, 0.0472, 0.8237], ["O", 0.8194, 0.1576, 0.6583], ["O", 0.3008, 0.1477, 0.9643], ["O", 0.1317, 0.3091, 0.9648], ["Al", 0.204, 0.685, 0.8616], ["Al", 0.694, 0.0379, 0.6868], ["O", 0.5582, 0.3035, 0.8989], ["Dy", 0.5089, 0.0903, 0.7432], ["O", 0.3558, 0.6448, 0.9583], ["O", 0.47, 0.5454, 0.7238], ["O", 0.8292, 0.6435, 0.6613], ["O", 0.5323, 0.8795, 0.7076], ["O", 0.0097, 0.5065, 0.6593], ["Al", 0.0501, 0.3414, 0.825], ["O", 0.6184, 0.8807, 0.8233], ["Al", 0.7075, 0.6359, 0.9005], ["O", 0.2222, 0.636, 0.7674], ["Al", 0.6115, 0.2797, 0.812], ["O", 0.063, 0.7263, 0.872], ["O", 0.1808, 0.3775, 0.6617], ["Al", 0.0728, 0.197, 0.8777], ["O", 0.1477, 0.251, 0.8151], ["Dy", 0.455, 0.7258, 0.7459], ["O", 0.8478, 0.7067, 0.9633], ["O", 0.5563, 0.1134, 0.8311], ["Al", 0.425, 0.3558, 0.8966], ["Al", 0.3019, 0.2422, 0.8274], ["O", 0.3468, 0.1697, 0.6594], ["O", 0.4966, 0.4982, 0.6602], ["Al", 0.8351, 0.8548, 0.9483], ["Dy", 0.5617, 0.4221, 0.7573], ["O", 0.0564, 0.9853, 0.7729], ["O", 0.5062, 0.0025, 0.6577], ["O", 0.642, 0.312, 0.6573], ["O", 0.9906, 0.3887, 0.7923], ["Dy", 0.4679, 0.8551, 0.921], ["O", 0.641, 0.2723, 0.7725], ["O", 0.9956, 0.009, 0.9635], ["O", 0.9591, 0.2535, 0.858], ["O", 0.3301, 0.1137, 0.7606], ["Dy", 0.6712, 0.6718, 0.6911], ["Dy", 0.8028, 0.4244, 0.694], ["O", 0.3126, 0.8361, 0.8368], ["O", 0.8085, 0.5572, 0.9128], ["O", 0.6728, 0.801, 0.7623], ["O", 0.8355, 0.3214, 0.9135], ["Dy", 0.1927, 0.9664, 0.8727], ["Al", 0.7433, 0.9043, 0.7948], ["O", 0.6595, 0.3322, 0.9623], ["O", 0.8006, 0.8219, 0.9101], ["O", 0.1687, 0.0428, 0.9166]]}, "definitions": "The barrier for holes is the channel's valence edge less the insulator's, and that for electrons is the insulator's conduction edge less the channel's. By our own rule, the glass's valence edge passes over one filled level for every 20 anions, which in oxides usually puts it 0.2 to 0.7 eV under the highest, and with nitrogen can put it further. Its conduction edge passes over up to as many empty levels that are spread over fewer than ten atoms.", "run_times": ["r²SCAN and HSE06 on the channel's crystal in our DFT code (8 atoms): 8 s on 16 vCPUs (Intel Xeon).", "melt, quench and vibrations of the glass with PET-MAD, 6 runs (110 atoms): 1,160 to 1,350 s each on 4 vCPUs (Intel Xeon).", "r²SCAN relaxation of the glass in our DFT code, 6 runs (110 atoms): 170 to 516 s each on 16 vCPUs (Intel Xeon).", "levels of the glass in our DFT code, once with HSE06 and twice with dielectric-dependent PBE0, 6 runs (110 atoms): 285 to 752 s each on 16 vCPUs (Intel Xeon).", "melt and quench of the insulator on the channel with PET-MAD, 10 runs (280 atoms): 725 to 2,323 s each on 16 vCPUs (AMD EPYC, Intel Xeon).", "r²SCAN relaxation of the stack in our DFT code, 10 runs (376 atoms): 175 to 543 s each on 16 vCPUs (Intel Xeon)."]}